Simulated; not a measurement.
{"formula": "Tb3WO6(BO3)", "space_group": "P6_3", "property": "effective masses", "method": {"name": "r²SCAN without spin–orbit coupling or phonons, as the bare bands' conductivity masses, averaged over each edge's carriers at 300 K", "program": "Our DFT code and BoltzTraP2 26.3.1"}, "notes": ["A carrier's mass is the harmonic mean over directions.", "The distance to the next band is the least at one k-point, among the states within 0.1 eV of the edge.", "Spin–orbit coupling on its heavy atoms can change the masses markedly.", "Real 4f levels, which are left out, can lie within the gap, and then take the place of a band edge.", "The remaining notes are on the crystal's structure and ground state.", "Tb is calculated as trivalent, with its 4f electrons held in the core, so their moment and levels are left out. Its PAW file is pslibrary's, regenerated with an added f projector that was set by agreement with VASP.", "Tb's filled 4f level can really lie above the anions' bands, and narrow the gap greatly.", "The gap in r²SCAN is usually too narrow, unless a real 4f level lies inside it.", "The ground state's values with spin–orbit coupling are our DFT code's without it, plus the changes that VASP finds in r²SCAN, since our DFT code can't add it with our PAW files that hold 4f electrons in the core."], "caution": "Some of these results are doubtful; see the notes after them.", "structure": {"cell": {"a": 8.478, "c": 5.363}, "sites": [["Tb", "6c", 0.0833, 0.358, 0], ["W", "2b", "1/3", "2/3", 0.458], ["B", "2a", 0, 0, 0.3368], ["O", "6c", 0.0523, 0.181, 0.3462], ["O", "6c", 0.1337, 0.619, 0.2245], ["O", "6c", 0.1977, 0.7315, 0.6653]], "relaxed_in": "r²SCAN", "starting_structure": "a calculated one from the Materials Project"}, "values": {"electron_mass_mₑ": 2.7, "electron_masses_by_direction_mₑ": {"in the ab plane": 4.0, "along c": 1.7}, "electron_density_of_states_mass_mₑ": 2.8, "effective_density_of_conduction_states_at_300_K_per_cm3": 1.2e+20, "conduction_bottom_at": "Γ", "distance_to_the_next_conduction_band_eV": 0.21, "hole_mass_mₑ": 3.4, "hole_masses_by_direction_mₑ": {"in the ab plane": 8.0, "along c": 1.6}, "hole_density_of_states_mass_mₑ": 6.4, "effective_density_of_valence_states_at_300_K_per_cm3": 4.1e+20, "valence_top_at": "M", "distance_to_the_next_valence_band_eV": 0.0}, "ground_state": {"method": "r²SCAN", "program": "our DFT code", "energy_above_hull_meV_per_atom": 3, "magnetic_order_without_4f_moments": "none"}, "notes_on_the_results": {"on_the_method": {"known_error": "We have no test on bands as narrow as its holes', whose masses depend strongly on the functional, and whose real carriers often hop as small polarons."}}, "run_times": {"this_property": ["Our DFT code, r²SCAN single point with band energies, 5 runs (28 atoms, 45 k-points): from 13 s (bands at 25 k-points) to 63 s (bands at 320 k-points) on 16 vCPUs (AMD EPYC), summing to 3.1 min.", "Our DFT code, r²SCAN single point with band energies (28 atoms, 45 k-points, bands at 3 k-points): 22 s on 4 vCPUs (AMD EPYC).", "BoltzTraP2, band interpolation and Boltzmann transport (28 atoms, 10 bands, 191 irreducible k-points): 15 s on 4 vCPUs (Intel Xeon).", "Together these used 52 vCPU-minutes."]}}